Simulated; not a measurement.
{"formula": "CaMnTi2O6", "space_group": "P4_2mc", "property": "orbital make-up of the electronic states", "method": {"name": "r²SCAN+U (U = 1.7 eV on Mn and 1.4 eV on Ti), with Löwdin's projections of the states", "program": "our DFT code", "known_error": "In our tests on eleven compounds of Cr to Ni, VASP's U, which acts on other orbitals than our DFT code's, gave the d states 1 to 9 points more of the valence edge, in one made the lowest empty state another band's, and moved the d states' centre up by up to 0.4 eV and the anion's p down by up to 0.6 in the five where those were compared, while another choice of orbitals often changes a share by 10 to 60% of itself."}, "notes": ["Our DFT code projects the states on free atoms' orbitals, made orthogonal by Löwdin's method, and our own script averages over energy, so counts and shares are approximate.", "A shell's centre is the mean energy of the middle 80% of its filled states, over all its element's atoms, and its marks are the means around their 10% and 90% points. Its count includes its share of the bonds, so a formally empty shell has one too.", "What a shell has below the lowest energy that is counted, as in the 2s bands of N, O and F, is left out, so its count can be short.", "Energies are from the valence-band top, and states are counted down to −12 eV. A shell may have gaps between its marks, so its centre is a mean and needn't be a level. Weight in a distant band can pull a mark far out, and the centre too.", "The U lowers the filled states of the shell that it acts on and raises the empty ones, so these figures depend on its size.", "The shares of the highest filled and the lowest empty state are means over any states that are degenerate with them. Those within 0.3 eV can differ, since a flatter band nearby can outweigh that state.", "The rest of the states lies in shells that aren't named, such as most elements' outer s, or in no orbital, as between the atoms. Most metals' empty p shells aren't projected on, so their neighbours' counts and shares take in part of that weight.", "The empty d shell of Ca is projected on for the shares, and not for the counts.", "The d shell of Ca is wide enough to take in part of the neighbours' states, so its weight in the filled states can be too high.", "The remaining notes are on the crystal's structure and ground state.", "The measured crystal that matches it was made under high pressure, and may be only metastable at normal pressure.", "In our tests on oxides of divalent Mn or Ni, the gap in r²SCAN with a U was mostly too narrow, by up to 1.8 eV.", "r²SCAN+U can choose the wrong magnetic order, or give one to a crystal that really has none."], "values": {"filled_shells": {"Mn 3d": {"electrons_per_atom": 5.2, "centre_eV": -2.58, "lower_mark_eV": -5.0, "upper_mark_eV": -0.7}, "Ti 3d": {"electrons_per_atom": 1.9, "centre_eV": -4.33, "lower_mark_eV": -5.5, "upper_mark_eV": -2.2}, "O 2p": {"electrons_per_atom": 5.1, "centre_eV": -3.48, "lower_mark_eV": -5.4, "upper_mark_eV": -1.7}}, "shares_within_0.3_eV_of_the_valence_band_top_percent": {"Mn 3d": 46, "O 2p": 40, "Ti 3d": 11, "the rest": 3}, "shares_within_0.3_eV_of_the_conduction_band_bottom_percent": {"Ti 3d": 93, "O 2p": 4, "Ca 3d": 1, "Mn 3d": 1, "the rest": 1}, "shares_of_the_highest_filled_state_percent": {"O 2p": 46, "Mn 3d": 44, "Ti 3d": 7, "the rest": 3}, "shares_of_the_lowest_empty_state_percent": {"Ti 3d": 95, "Ca 3d": 2, "Mn 3d": 2, "O 2p": 1}}, "structure": {"cell": {"a": 7.526, "c": 7.628}, "sites": [["Ca", "2a", 0, 0, 0], ["Ca", "2b", 0.5, 0.5, 0.0525], ["Mn", "2c", 0, 0.5, 0.0225], ["Mn", "2c", 0, 0.5, 0.5809], ["Ti", "8f", 0.245, 0.2574, 0.285], ["O", "4d", 0.1943, 0, 0.7371], ["O", "4d", 0.2977, 0, 0.3314], ["O", "4e", 0.2093, 0.5, 0.2023], ["O", "4e", 0.3052, 0.5, 0.8063], ["O", "8f", 0.1975, 0.3026, 0.5208]], "relaxed_in": "r²SCAN+U (U = 1.7 eV on Mn and 1.4 eV on Ti)", "starting_structure": "a measured one from the Crystallography Open Database"}, "ground_state": {"method": "r²SCAN+U", "program": "our DFT code", "energy_above_hull_meV_per_atom": 14, "magnetic_order": "antiferromagnetic"}, "run_times": {"this_property": ["Our DFT code, r²SCAN+U single point with density of states, 2 runs (40 atoms, 4×4×4 k-mesh, 8×8×8 k-mesh for the density of states, spin-polarised): 9.4 to 12 min each on 16 vCPUs (AMD EPYC).", "Of these, the runs added for the analysis of the shells (methods run: r²SCAN+U) used 2.5 vCPU-hours.", "Of these, the runs added for the analysis of the band edges (methods run: r²SCAN+U) used 3.3 vCPU-hours.", "A calculation may also rest on runs that weren't added for it."]}}